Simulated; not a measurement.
{"formula": "AuSn3P", "space_group": "P2_1/m", "property": "electric field gradients and quadrupole couplings", "method": {"name": "r²SCAN+rVV10", "program": "dft", "known_error": "These runs use's own PAW data, which differ from the ground state's."}, "notes": ["The gradients are for atoms at rest. Vzz is the tensor's principal value of largest size. A coupling is the size of eQVzz/h, for the isotope's tabulated quadrupole moment Q (Stone, IAEA, INDC(NDS)-0833, 2021). A site's number counts its element's sites in the structure's order.", "Spin–orbit coupling is left out, which can move the gradients at and beside Au and Sn. In our tests it moved some heavy elements' by next to nothing, and Bi's in Bi₂Se₃ by over half."], "caution": "Some of these results are doubtful; see the notes after them.", "values": {"sites": {"Au": {"Vzz_1e21_V_per_m2": -15.5, "asymmetry": 0.29, "Vzz_axis": "at 47° to its shortest bond (to Sn)", "isotope": "197Au", "quadrupole_coupling_size_MHz": 205, "highest_NQR_line_MHz": 104}, "Sn1": {"Vzz_1e21_V_per_m2": 6.47, "asymmetry": 0.54}, "Sn2": {"Vzz_1e21_V_per_m2": 3.16, "asymmetry": 0.99}, "Sn3": {"Vzz_1e21_V_per_m2": 7.05, "asymmetry": 0.33}, "P": {"Vzz_1e21_V_per_m2": 2.53, "asymmetry": 0.51}}}, "structure": {"cell": {"a": 7.587, "b": 4.012, "c": 8.828, "beta": 111.71}, "sites": [["Au", "2e", 0.0735, 0.25, 0.3151], ["Sn", "2e", 0.1716, 0.25, 0.6765], ["Sn", "2e", 0.2201, 0.25, 0.0539], ["Sn", "2e", 0.6501, 0.25, 0.5957], ["P", "2e", 0.5413, 0.25, 0.838]], "relaxed_in": "r²SCAN+rVV10", "starting_structure": "a calculated one from the Alexandria database"}, "ground_state": {"method": "r²SCAN+rVV10", "program": "dft", "energy_above_hull_meV_per_atom": 92, "magnetic_order": "none"}, "notes_on_the_results": {"notes": ["By Löwdin's projections in the DFT code, Au's d orbitals hold 9.61 electrons, and dxy + dx²−y² − (dxz + dyz)/2 − dz² is +0.04, with z along the axis of Vzz. These counts move charge from anions to cations, so they compare only between sites with like neighbours, and to about 0.03 electron. A positive imbalance makes Vzz more positive, but uneven p orbitals, which aren't counted, often outweigh it.", "The gradient at Au is less sure than the known error says. Those of linear gold(I) were 11 to 38% too small, and those of square-planar gold(III) up to 1.9 mm/s off, most of all where the measured one is near zero.", "At Sn1, Sn2, Sn3 and P, a coarser mesh of k-points may change the gradient by up to a quarter, or by 0.04 × 10²¹ V/m² where it is small.", "Where the asymmetry is near 1, Vzz's sign and axis say little."]}, "run_times": {"this_property": ["r²SCAN+rVV10 single point with electric field gradients (10 atoms, 1,620 k-points): 1.7 min on 16 vCPUs (Intel Xeon).", "r²SCAN+rVV10 single point with electric field gradients on a coarser k-mesh as a check (10 atoms, 756 k-points): 2.6 min on 4 vCPUs (Intel Xeon).", "r²SCAN+rVV10 single point (10 atoms, 360 k-points): 22 s on 16 vCPUs (Intel Xeon).", "Together these used 44 vCPU-minutes."]}}